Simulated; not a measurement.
{"formula": "NbCrP", "space_group": "Pnma", "property": "surface energy and work function", "of": {"face": "(0 0 1)", "termination": "Cr, with P at 0.50 Å beneath it as cut"}, "method": {"name": "r²SCAN on a slab", "program": "dft", "known_error": "In our r²SCAN tests on four faces of Fe and Ni, work functions were 0.25 to 1.0 eV too low, and Fe's mean surface energy matched measurement; other magnets' are untested."}, "notes": ["Those differ slightly, which adds to the error of any difference between the runs, and can by itself fail a check.", "The slab was started in the crystal's magnetic order, and no other was tried at the face.", "The surface stress is rough: in our test on one face of a metal, it went from 0.8 to 1.9 N/m with the mesh and the thickness.", "The moments are sizes, for each element's outermost atoms, however deep those lie. Each is within a sphere whose radius is about 0.4 of its atom's shortest bond, so a change in that bond at the face changes the value by that alone.", "The slab is bare and stoichiometric. A learned potential (PET-OMat) chose its cut and starting positions, from which r²SCAN relaxed it. A reconstruction may have been missed, and no other thickness was tried.", "The remaining notes are on the crystal's structure and ground state.", "r²SCAN can give a metal moments that are too large, or that the real one lacks, and can choose the wrong order."], "values": {"surface_energy_J_per_m2": 2.09, "work_function_eV": 4.19, "tensile_surface_stress_averaged_over_directions_N_per_m": 1.9, "outer_atoms_move_out_from_slab_middle_A": {"Cr": 0.1}, "moment_within_spheres_of_topmost_atoms_μB": {"Cr": 3.45}, "their_moment_within_spheres_in_the_crystal_μB": {"Cr": 1.78}}, "structure": {"cell": {"a": 6.272, "b": 3.529, "c": 7.395}, "sites": [["Nb", "4c", 0.0303, 0.25, 0.1733], ["Cr", "4c", 0.1429, 0.25, 0.5619], ["P", "4c", 0.2693, 0.25, 0.8702]], "relaxed_in": "r²SCAN", "starting_structure": "a calculated one from the Materials Project", "slab": {"atoms": 24, "thickness_A": 14.8, "surface_cell": {"a": 3.53, "b": 6.27, "gamma": 90.0}}}, "ground_state": {"method": "r²SCAN", "program": "dft", "energy_above_hull_meV_per_atom": 0, "magnetic_order": "ferromagnetic"}, "notes_on_the_results": {"notes": ["The cut breaks 18.1 Cr–P (2.33 Å), 18.1 Nb–Cr (2.96 to 2.99 Å), 9.0 Cr–Cr (2.68 Å), 9.0 Nb–Nb (3.14 Å) and 9.0 Nb–P (2.70 Å) bonds per nm², for the two new faces together.", "Another cut of this face gives 2.6 J/m²."]}, "run_times": {"this_property": ["The learned potential PET-OMat, first guess at the structure, which DFT may not use (12 atoms): 9 s on 4 vCPUs (AMD EPYC).", "The learned potential PET-OMat, screening and relaxations of candidate slabs, 3 runs (at most 96 atoms): from 54 s (1 face) to 4.5 min (13 faces) on 16 vCPUs, summing to 6.3 min.", "r²SCAN relaxation in a fixed cell, with its SCF unconverged (60 atoms, 20 k-points, spin-polarised, cell with vacuum, 2 steps): 59 min on 16 vCPUs (AMD EPYC).", "r²SCAN relaxation in a fixed cell (60 atoms, 20 k-points, spin-polarised, cell with vacuum, 7 steps): 1.8 h on 32 vCPUs (AMD EPYC).", "r²SCAN single point, 6 runs (spin-polarised): from 25 s (12 atoms, 1,296 k-points) to 3.0 min (60 atoms, 48 k-points, cell with vacuum) on 16 vCPUs (AMD EPYC), summing to 8.6 min.", "r²SCAN relaxation in a fixed cell, 3 runs (24 atoms, spin-polarised, cell with vacuum, 5 steps): from 62 s to 1.8 min (both of those: 66 k-points) on 16 vCPUs (AMD EPYC), summing to 4.6 min.", "r²SCAN single point (24 atoms, 144 k-points, spin-polarised, cell with vacuum): 2.3 min on 16 vCPUs (AMD EPYC).", "Together these used 78 vCPU-hours.", "These runs were for 4 cuts of its faces together."]}}